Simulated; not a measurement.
{"formula": "Sc4MgSnC2", "space_group": "P-6m2", "property": "electric field gradients and quadrupole couplings", "method": {"name": "r²SCAN", "program": "dft", "known_error": "In our tests on 74 crystals, none a known magnet or with a U, 83 quadrupole couplings lay typically 10% from the measured ones, but small ones can be far off, and in four salts with nearly degenerate d orbitals Fe's Mössbauer splittings were mostly 1.6 to 3 times too large."}, "notes": ["The gradients are for atoms at rest. Vzz is the tensor's principal value of largest size. A coupling is the size of eQVzz/h, for the isotope's tabulated quadrupole moment Q (Stone, IAEA, INDC(NDS)-0833, 2021). A site's number counts its element's sites in the structure's order.", "Spin–orbit coupling is left out, which can move the gradients at and beside Sn. In our tests it moved some heavy elements' by next to nothing, and Bi's in Bi₂Se₃ by over half.", "The gradients are those of the magnetic state, whose order, uneven filling of the orbitals or slight distortion can give a site a gradient or an asymmetry that the structure's symmetry forbids. Where it makes a site's atoms differ, the largest is given. An NQR line leaves out the hyperfine field of that order, which would split it."], "caution": "Some of these results are doubtful; see the notes after them.", "values": {"sites": {"Sc1": {"Vzz_1e21_V_per_m2": 1.32, "asymmetry": 0.0, "Vzz_axis": "along c", "isotope": "45Sc", "quadrupole_coupling_size_MHz": 7.03, "highest_NQR_line_MHz": 1.51}, "Sc2": {"Vzz_1e21_V_per_m2": 1.05, "asymmetry": 0.0, "Vzz_axis": "along c", "isotope": "45Sc", "quadrupole_coupling_size_MHz": 5.57, "highest_NQR_line_MHz": 1.19}, "Mg": {"Vzz_1e21_V_per_m2": -1.25, "asymmetry": 0.0, "isotope": "25Mg", "quadrupole_coupling_size_MHz": 5.99, "highest_NQR_line_MHz": 1.8}, "Sn": {"Vzz_1e21_V_per_m2": -36.7, "asymmetry": 0.0}, "C": {"Vzz_1e21_V_per_m2": 0.55, "asymmetry": 0.0}}}, "structure": {"cell": {"a": 3.351, "c": 15.513}, "sites": [["Sc", "2g", 0, 0, 0.3393], ["Sc", "2h", "1/3", "2/3", 0.1826], ["Mg", "1a", 0, 0, 0], ["Sn", "1d", "1/3", "2/3", 0.5], ["C", "2i", "2/3", "1/3", 0.2609]], "relaxed_in": "r²SCAN", "starting_structure": "a calculated one from the Open Quantum Materials Database"}, "ground_state": {"method": "r²SCAN", "program": "dft", "energy_above_hull_meV_per_atom": 98, "magnetic_order": "antiferromagnetic"}, "notes_on_the_results": {"notes": ["At Mg, Sn and C, a coarser mesh of k-points may change the gradient by up to a quarter, or by 0.04 × 10²¹ V/m² where it is small.", "The remaining notes are on the crystal's structure and ground state.", "Only some starts reach its moments, and DFT often gives such a metal moments that the real one lacks, so this one's may not be real."]}, "run_times": {"this_property": ["r²SCAN single point with electric field gradients, 2 runs (8 atoms, spin-polarised): 57 s (3,456 k-points) and 57 s (1,444 k-points) on 16 vCPUs (AMD EPYC)."]}}